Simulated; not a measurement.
{"subject": "Diffusion of one Ir adatom on Ir(111) with Zn in a quarter of its top layer", "series": ["Ir adatoms on Ir(111), with a solute in a quarter of its top layer, in which the solute changes"], "substrate": "The cell has Ir₆₀Zn₄ and one adatom, in 10.84 × 10.84 Å at 60°, and is 22.1 Å high. It was cut from the fcc crystal (a = 3.834 Å in r²SCAN+rVV10), with close-packed rows along x, and its lowest 32 atoms are held. The added element's arrangement is a chosen model, p(2×2), and wasn't compared with others, such as mixed, clustered or misfitted ones. The clean slab was relaxed in each semilocal method, also from one random shake, which found nothing lower by over 0.02 eV. No other reconstruction was tried, whatever the real face does.", "method": {"r²SCAN+rVV10": "Plane-wave PAW in the DFT code, with a cutoff of 570 eV (the middle of a smooth one), 3 × 3 k-points centred on Γ, Gaussian smearing of 0.15 eV extrapolated to zero, and a dipole correction. Spin is collinear, with a free moment. Each site and saddle is converged to 0.03 eV/Å on DFT's own forces, and each saddle's DFT curvature along its path is negative or nearly zero, unless a doubt says otherwise. Forces had an SCF tolerance of 1e-6 eV an atom, which is looser than the default. Each energy had the default, and the program's search for lower electronic states.", "PBEsol": "Converged in the same way at its own lattice constant (-0.1%), with a cutoff of 420 eV. Its points began at r²SCAN+rVV10's, and it had no search of its own for other sites or paths.", "RPBE": "Converged in the same way at its own lattice constant (+1.4%), with a cutoff of 420 eV. Its points began at r²SCAN+rVV10's, and it had no search of its own for other sites or paths.", "search": "The learned potential PET-MAD-S v1.6.0 and then PET-OMAD-S v1.0.0, corrected to this case's 34 r²SCAN+rVV10 points, proposed the structures. From 9 unlike places it found 4 sites and traced 5 paths between sites, and 5 exchanges with one surface atom, of which DFT followed the lowest if it came within about 0.6 eV of the hops. Every energy here is DFT's, but which sites a saddle joins, and the stability of each point in other directions, rest on that corrected potential.", "left_out": "The energies have no zero-point or thermal part, and no spin–orbit coupling. The cell is neutral, and the surface has no defects but those named."}, "known_errors": ["No measurement on a strained, capped, alloyed or partly covered metal was compared. Against 87 measured barriers on flat faces, mostly of metals, r²SCAN+rVV10's median error is 26% (0.08 eV), more often too high than too low, which misses our mark of 20%. Between cases that share an adatom or a substrate and differ by over 0.1 eV, it has the right order in 169 of 186 pairs, with a mean error of 47% of the mean difference. The measurements have errors too, and those of different laboratories sometimes differ severalfold. On the 67 that all three have, the median errors are 25% in r²SCAN+rVV10, 26% in PBEsol and 19% in RPBE.", "Against 26 measured adsorption energies of metal atoms, nearly all on metals, r²SCAN+rVV10's median error is 26% (0.53 eV; always guessing the measured median gives 15%), and it binds too strongly in 21. That misses our mark of 10%.", "A harder search from other starts, begun on another potential, was made for 24 random cases of this sort. It changed none of 31 barriers by over 0.03 eV, and 2 more had a value in only one of the searches. Rearranged structures are only met by chance, and it met one over 0.1 eV below the usual search's lowest in 1 of those cases. In one its lowest site was 1.6 eV (20%) higher.", "In 15 random cases on flat metals, two more layers with a finer k-mesh and more vacuum changed barriers by a mean of 0.01 eV (2% of their mean size) and at most 0.03 eV, and adsorption energies by a mean of 0.04 eV (1% or less of their mean size) and at most 0.14 eV. In 1 case the larger cell gave no barrier. In one more the two cells' lowest sites were unlike structures, 2.8 eV apart.", "In 11 random cases on flat metals, a wider cell changed barriers by a mean of 0.01 eV (3% of their mean size) and at most 0.07 eV, and adsorption energies by a mean of 0.04 eV (1% of their mean size) and at most 0.11 eV. In one more the two cells' lowest sites were unlike structures, 1.1 eV apart."], "meanings": "An adsorption energy is from the clean slab and the free atom, and is negative where the atom binds. A barrier for hopping is the highest saddle on the lowest route that was found from the adatom's lowest site to a copy of it, less that site's energy. A structure counts as rearranged, and not as a site, if an atom of the slab has left its place, or if the adatom lies over 2 Å below where it would touch the slab from above (by covalent radii). In an exchange the adatom takes a surface atom's place, and that atom becomes the adatom. Its barrier also counts from the lowest site.", "doubts": ["Some of these results are doubtful; see the notes after them."], "energies_eV": {"barrier for hopping, in the easiest direction": {"r²SCAN+rVV10": 0.715, "PBEsol": 0.743, "RPBE": 0.77}, "barrier for exchange with a surface atom": {"r²SCAN+rVV10": 1.175, "PBEsol": 1.215, "RPBE": 1.147}, "adsorption energy": {"r²SCAN+rVV10": -5.941, "PBEsol": -6.635, "RPBE": -5.216}, "energy after an exchange, from the adatom's lowest site": {"r²SCAN+rVV10": -2.068}}, "agreement_between_methods": ["The barrier for hopping spans 0.055 eV among these 3 methods, or 7% of their mean size.", "The adsorption energy spans 1.419 eV among these 3 methods, or 24% of their mean size.", "Of the easiest hop and exchange, the easiest hop is lower in r²SCAN+rVV10, PBEsol and RPBE.", "They agree on the sign of each energy that more than one of them gives."], "rates_per_second": {"about": "At 25, 100, 250 and 400 °C, for crossing one copy of that saddle from the site that its barrier counts from, by transition-state theory with no tunnelling or recrossing. Every method takes r²SCAN+rVV10's prefactors, which treat the adatom alone, on a held slab, as a quantum harmonic oscillator. The prefactors haven't been checked against measurements, and an error of 0.1 eV in a barrier changes a rate 49-fold at 25 °C and 5.6-fold at 400 °C.", "hopping, in the easiest direction": {"prefactor": "2.3e12, 2.2e12, 2.2e12, 2.2e12 (from vibrations of 2.7, 2.7 and 5.0 THz at the site, and 3.4 and 4.9 THz across the saddle)", "r²SCAN+rVV10": "1.8e0, 5.0e2, 2.9e5, 9.9e6", "PBEsol": "6.2e-1, 2.1e2, 1.6e5, 6.1e6", "RPBE": "2.2e-1, 9.0e1, 8.6e4, 3.9e6", "fastest_over_slowest": "8.5, 5.5, 3.4, 2.6"}, "exchange with a surface atom": {"prefactor": "2.3e12, 2.2e12, 2.2e12, 2.2e12 (assumed to be that for hopping in the easiest direction, so these rates may be tenfold off or more)", "r²SCAN+rVV10": "3.1e-8, 3.0e-4, 1.1e1, 3.6e3", "PBEsol": "6.5e-9, 8.7e-5, 4.4e0, 1.8e3", "RPBE": "9.2e-8, 7.2e-4, 2.0e1, 5.8e3", "fastest_over_slowest": "14, 8.3, 4.5, 3.2"}}, "routes_in_r²SCAN+rVV10": {"barrier for hopping, in the easiest direction": "Routes of this height span the whole plane. On the corrected potential one of them has 4 moves, of 1.3, 1.7, 1.7 and 1.3 Å, and advances by (-2.7, -4.7) Å.", "barrier for exchange with a surface atom": "On the corrected potential the Zn atom that is pushed out ends 6.3 Å from where the adatom was."}, "sites_and_saddles_in_r²SCAN+rVV10": {"lowest site": {"place": "an fcc hollow (above no atom of the second layer)", "nearest_neighbours_A": "3 Ir at 2.44", "height_over_the_clean_slab's_outermost_atom_A": 1.68, "most_displaced_atom_of_the_slab": "Ir, by 0.13 Å", "adatom's_Bader_charge_e": -0.16, "adatom's_Hirshfeld_moment_muB": 0.31, "cell's_moment_muB": 0.42, "change_in_the_work_function_eV": -0.46, "atoms_around_the_adatom_A": "Ir 0.00 0.00 0.00; Ir -1.42 -0.82 -1.81; Ir 1.42 -0.82 -1.81; Ir 0.00 1.64 -1.81; Zn 2.73 1.58 -1.71; Zn 0.00 -3.16 -1.71; Zn -2.74 1.58 -1.71"}, "saddle of the hop": {"energy_over_the_lowest_site_eV": 0.715, "place": "0.2 Å from a bridge", "nearest_neighbours_A": "1 Ir at 2.35, 1 Zn at 2.39, 1 Ir at 2.61", "height_over_the_clean_slab's_outermost_atom_A": 1.53, "most_displaced_atom_of_the_slab": "Zn, by 0.39 Å", "adatom's_Bader_charge_e": -0.21, "adatom's_Hirshfeld_moment_muB": 0.78, "cell's_moment_muB": 1.16, "change_in_the_work_function_eV": -0.31, "adatom's_rough_share_of_the_motion_along_the_path": 0.78, "atoms_around_the_adatom_A": "Ir 0.00 0.00 0.00; Ir 0.64 1.44 -1.75; Zn -1.09 -1.35 -1.65; Ir 1.74 -1.02 -1.65; Ir -2.10 1.19 -1.71; Ir 0.54 -3.47 -1.77; Ir 3.29 1.31 -1.79; Ir -0.85 0.51 -3.92; Ir -0.89 3.68 -1.77"}, "saddle of the exchange": {"energy_over_the_lowest_site_eV": 1.175, "nearest_neighbours_A": "1 Zn at 2.39, 2 Ir at 2.41", "height_over_the_clean_slab's_outermost_atom_A": 1.08, "most_displaced_atom_of_the_slab": "Zn, by 1.83 Å, with its neighbours 1 Ir at 2.39, 2 Ir at 2.46 Å", "adatom's_Bader_charge_e": -0.21, "adatom's_Hirshfeld_moment_muB": 0.7, "cell's_moment_muB": 1.35, "change_in_the_work_function_eV": -0.19, "adatom's_rough_share_of_the_motion_along_the_path": 0.61, "atoms_around_the_adatom_A": "Ir 0.00 0.00 0.00; Zn 0.00 -2.37 0.26; Ir 1.51 1.35 -1.31; Ir -1.51 1.35 -1.31; Ir 2.45 -1.14 -1.26; Ir -2.45 -1.14 -1.26; Ir 0.00 0.45 -3.48; Ir 0.00 3.62 -1.33; Ir -1.41 -3.60 -1.34; Ir 1.41 -3.60 -1.34; Ir -1.34 -1.91 -3.47; Ir 1.34 -1.91 -3.47"}, "end of the exchange": {"energy_over_the_lowest_site_eV": -2.068, "nearest_neighbours_A": "2 Ir at 2.66, 1 Ir at 2.67, 2 Ir at 2.69, 2 Ir at 2.70, 2 Ir at 2.72", "height_over_the_clean_slab's_outermost_atom_A": -0.23, "most_displaced_atom_of_the_slab": "Zn, by 3.58 Å, with its neighbours 1 Ir at 2.50, 2 Ir at 2.52 Å", "place": "in the place of the atom that it pushed out", "adatom's_Bader_charge_e": -0.01, "adatom's_Hirshfeld_moment_muB": 0.0, "change_in_the_work_function_eV": -0.44, "atoms_around_the_adatom_A": "Ir 0.00 0.00 0.00; Ir -1.34 2.30 0.00; Ir 1.34 2.30 0.00; Ir 0.00 1.54 -2.19; Ir -2.69 -0.02 0.00; Ir 2.69 -0.02 0.00; Ir -1.36 -0.83 -2.18; Ir 1.36 -0.83 -2.18; Ir -1.39 -2.33 0.02; Ir 1.39 -2.33 0.02; Zn 0.00 -3.18 1.94; Ir 2.72 1.54 -2.16; Ir -2.72 1.54 -2.16; Ir 0.00 -3.18 -2.13"}, "other site 1": {"energy_over_the_lowest_site_eV": 0.07, "place": "an hcp hollow (above an atom of the second layer)", "nearest_neighbours_A": "3 Ir at 2.44", "height_over_the_clean_slab's_outermost_atom_A": 1.62, "most_displaced_atom_of_the_slab": "Ir, by 0.13 Å", "adatom's_Bader_charge_e": -0.14, "adatom's_Hirshfeld_moment_muB": 0.8, "cell's_moment_muB": 1.5, "change_in_the_work_function_eV": -0.44, "atoms_around_the_adatom_A": "Ir 0.00 0.00 0.00; Ir 0.00 -1.67 -1.78; Ir 1.45 0.84 -1.78; Ir -1.45 0.84 -1.78; Zn 2.74 -1.58 -1.65; Zn -2.75 -1.58 -1.65; Zn 0.00 3.17 -1.65; Ir 0.00 0.00 -4.00"}}, "clean_surface": {"work_function_eV": {"r²SCAN+rVV10": 5.35, "PBEsol": 5.34, "RPBE": 5.04}, "top_layer's_d_band_centre_from_the_Fermi_level_eV": {"r²SCAN+rVV10": {"Ir": -2.1, "Zn": -6.7}}}, "free_atom": {"moment_muB": {"r²SCAN+rVV10": 3.0, "PBEsol": 3.0, "RPBE": 3.0}}, "notes_on_the_results": {"doubts": ["For the clean slab, the program warned in r²SCAN+rVV10 that it couldn't rule out a lower magnetic state."]}, "run_times": ["r²SCAN+rVV10 relaxation of a bulk metal in the DFT code (1 atoms): 12 s on 8 vCPUs (AMD EPYC).", "r²SCAN+rVV10 relaxation of a clean slab (64 atoms): 1,515 s on 16 vCPUs (AMD EPYC).", "search for sites and paths on the learned potential PET-MAD-S v1.6.0 (65 atoms): 829 s on 8 vCPUs (AMD EPYC).", "r²SCAN+rVV10 single points that steer the search in the DFT code, 7 runs (65 atoms): 105 to 620 s each on 16 vCPUs (AMD EPYC, Intel Xeon).", "search for sites and paths on the learned potential PET-OMAD-S v1.0.0, corrected to the DFT points so far, 4 runs (65 atoms): 187 to 381 s each on 8 vCPUs (AMD EPYC).", "r²SCAN+rVV10 points that settle a minimum, and its search for lower states, in the DFT code, 3 runs (65 atoms): 842 to 1,403 s each on 16 vCPUs (AMD EPYC, Intel Xeon).", "r²SCAN+rVV10 points that settle a saddle, and its search for lower states, in the DFT code, 4 runs (65 atoms): 687 to 1,497 s each on 16 vCPUs (AMD EPYC).", "r²SCAN+rVV10 single point of a clean slab, with the search for lower states, in the DFT code (64 atoms): 1,995 s on 16 vCPUs (Intel Xeon).", "r²SCAN+rVV10 states of a free atom in the DFT code (1 atoms): 242 s on 8 vCPUs (AMD EPYC).", "r²SCAN+rVV10 single points for the adatom's vibrations in the DFT code, 2 runs (65 atoms): 573 to 969 s each on 16 vCPUs (AMD EPYC).", "PBEsol relaxation of a bulk metal in the DFT code (1 atoms): 8 s on 8 vCPUs (AMD EPYC).", "PBEsol relaxation of a clean slab, 2 runs (64 atoms): 21 to 231 s each on 16 vCPUs (AMD EPYC).", "PBEsol single point of a clean slab, with the search for lower states, in the DFT code (64 atoms): 221 s on 16 vCPUs (Intel Xeon).", "PBEsol states of a free atom in the DFT code (1 atoms): 30 s on 8 vCPUs (AMD EPYC).", "PBEsol points that settle a minimum, and its search for lower states, in the DFT code, 2 runs (65 atoms): 234 to 535 s each on 16 vCPUs (AMD EPYC, Intel Xeon).", "PBEsol points that settle a saddle, and its search for lower states, in the DFT code, 2 runs (65 atoms): 392 to 411 s each on 16 vCPUs (Intel Xeon).", "RPBE relaxation of a bulk metal in the DFT code (1 atoms): 9 s on 8 vCPUs (AMD EPYC).", "RPBE relaxation of a clean slab, 2 runs (64 atoms): 35 to 320 s each on 16 vCPUs (AMD EPYC, Intel Xeon).", "RPBE single point of a clean slab, with the search for lower states, in the DFT code (64 atoms): 216 s on 16 vCPUs (AMD EPYC).", "RPBE states of a free atom in the DFT code (1 atoms): 49 s on 8 vCPUs (AMD EPYC).", "RPBE points that settle a minimum, and its search for lower states, in the DFT code, 2 runs (65 atoms): 293 to 634 s each on 16 vCPUs (AMD EPYC, Intel Xeon).", "RPBE points that settle a saddle, and its search for lower states, in the DFT code, 2 runs (65 atoms): 548 to 823 s each on 16 vCPUs (AMD EPYC, Intel Xeon)."]}